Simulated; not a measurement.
{"formula": "Na2BO2(OH)", "space_group": "Pnma", "property": "Seebeck coefficient against doping and temperature", "of": {"carriers": "holes"}, "method": {"name": "Boltzmann equation at a constant relaxation time, on r²SCAN's bands with spin–orbit coupling", "program": "The DFT code and BoltzTraP2 26.3.1", "known_error": "In our only tests with gaps over 1 eV in r²SCAN, on three oxides and TiCoSb, whose gaps reach 2.2 eV, it fell short of all 14 measured coefficients, typically by a third. Our checks add no k-points between the lines that a note describes, so a value can occasionally be off by several times what they show, above all where many bands cross near an edge, as in a supercell."}, "notes": ["Each mass is that of one parabolic band with as many holes and the same conductivity or Seebeck coefficient.", "While one sign of carrier conducts, the coefficient depends on how the relaxation time changes with energy, and not on its length. The second set of values has scattering in proportion to the density of states, which in doped crystals missed measurements by more, nearly always falling short, and sometimes had the wrong sign.", "Doping only moves the Fermi level in the static crystal's bands, which is crude at 10²¹ per cm³. Phonon drag and polarons are left out, and whether the crystal can be so doped or so heated isn't calculated.", "The remaining notes are on the crystal's structure and ground state.", "The gap in r²SCAN is typically 20 to 30% too narrow, by our tests."], "caution": "Some of these results are doubtful; see the notes after them.", "values": {"net_doping_per_cm3": [1e+18, 1e+19, 1e+20, 1e+21], "seebeck_coefficient_microvolt_per_K": {"300 K": [729, 531, 334, 151], "600 K": [797, 599, 400, 203], "900 K": [823, 625, 426, 227]}, "seebeck_coefficient_with_scattering_by_density_of_states_microvolt_per_K": {"300 K": [682, 483, 287, 112], "600 K": [767, 568, 371, 180], "900 K": [805, 606, 408, 212]}, "seebeck_coefficient_by_axis_microvolt_per_K": {"a": {"300 K": [736, 538, 341, 158], "600 K": [804, 606, 408, 210], "900 K": [828, 630, 431, 232]}, "b": {"300 K": [758, 560, 363, 174], "600 K": [821, 623, 424, 226], "900 K": [870, 671, 473, 277]}, "c": {"300 K": [712, 514, 317, 132], "600 K": [776, 578, 380, 182], "900 K": [802, 603, 405, 205]}}, "conductivity_over_relaxation_time_1e18_per_ohm_m_s": {"300 K": [0.008, 0.079, 0.79, 7.4], "600 K": [0.0065, 0.065, 0.65, 6.2], "900 K": [0.0053, 0.053, 0.53, 5.0]}, "conductivity_over_relaxation_time_by_axis_1e18_per_ohm_m_s": {"a": {"300 K": [0.015, 0.15, 1.5, 15], "600 K": [0.013, 0.13, 1.3, 13], "900 K": [0.011, 0.11, 1.1, 11]}, "b": {"300 K": [0.00073, 0.0073, 0.073, 0.78], "600 K": [0.00073, 0.0073, 0.073, 0.73], "900 K": [0.0007, 0.0069, 0.069, 0.69]}, "c": {"300 K": [0.008, 0.079, 0.78, 6.8], "600 K": [0.0056, 0.056, 0.55, 5.0], "900 K": [0.0041, 0.041, 0.41, 3.8]}}, "fermi_level_below_the_valence_band_top_eV": {"300 K": [-0.16, -0.1, -0.04, 0.04], "600 K": [-0.37, -0.25, -0.13, 0.0], "900 K": [-0.6, -0.42, -0.24, -0.05]}, "conductivity_mass_in_electron_masses": {"300 K": [3.5, 3.5, 3.6, 3.8], "600 K": [4.3, 4.3, 4.3, 4.6], "900 K": [5.3, 5.3, 5.3, 5.6]}, "seebeck_mass_in_electron_masses": {"300 K": [6.2, 6.2, 6.2, 6.1], "600 K": [5.2, 5.2, 5.2, 4.9], "900 K": [4.3, 4.3, 4.3, 4.0]}, "highest_power_factor_over_relaxation_time_1e10_W_per_m_K2_s": {"300 K": 17, "600 K": 25, "900 K": 26}, "doping_at_that_power_factor_per_cm3": {"300 K": 9e+20, "600 K": 1e+21, "900 K": 1e+21}, "seebeck_coefficient_at_that_power_factor_microvolt_per_K": {"300 K": 156, "600 K": 203, "900 K": 227}, "gap_of_these_bands_eV": 4.6}, "structure": {"cell": {"a": 8.583, "b": 3.459, "c": 9.826}, "sites": [["Na", "4c", 0.0704, 0.25, 0.1038], ["Na", "4c", 0.1732, 0.25, 0.4457], ["H", "4c", 0.4018, 0.25, 0.7713], ["B", "4c", 0.1366, 0.25, 0.7403], ["O", "4c", 0.1286, 0.25, 0.8782], ["O", "4c", 0.2698, 0.25, 0.6664], ["O", "4c", 0.4943, 0.25, 0.8373]], "relaxed_in": "r²SCAN", "starting_structure": "a measured one from the Crystallography Open Database"}, "ground_state": {"method": "r²SCAN", "program": "dft", "energy_above_hull_meV_per_atom": 0, "magnetic_order": "none"}, "notes_on_the_results": {"notes": ["The bands have a gap of 4.60 eV, against a gap of 4.60 eV without spin–orbit coupling.", "Within 0.3 eV of their top, the valence bands have maxima at Γ (one valley) and at the zone-boundary point k = (0, 0.5, 0) (one valley, 0.09 eV lower). Here k is in the reciprocal axes of the conventional cell. Valleys with a barrier of under 15 meV between them count as one. Where two bands cross, the interpolation can make the crossing look like a valley.", "The sums count the calculated bands' states within 1.2 eV of the band edges, with BoltzTraP2's limit on the Fermi function's argument (fd._FD_XMAX) set to 60. For the second set, our script finds the mean squared velocity at each energy in bins of 0.005 meV, on up to eight randomly shifted k-meshes.", "BoltzTraP2 interpolated the bands from 435 k-points that symmetry leaves distinct, and misses further points near the edges by about 1 meV. The crystal's lattice planes lie up to 9.8 Å apart, so each k-point near a band edge was put on a line of 12 across the zone, at right angles to those planes. As a check, the sums were repeated with lines of half as many, and with a Fourier series that is smoother from one line to the next, each time with other random shifts. That changes the given tables of Seebeck coefficients and conductivities by 5% or less, with a coefficient's size taken as at least 86 μV/K and at most 500.", "The values without an axis are for grains of all orientations side by side. It can conduct under 5% as well along b as it does at best, so the coefficient there is of little use.", "The highest power factor is sought among the dopings of 10¹⁷ to 10²¹ per cm³ that give the coefficient the carriers' own sign, and leave the Fermi level within 0.5 eV of the gap. At 600 and 900 K it is still rising at one of those limits."]}, "run_times": {"this_property": ["r²SCAN+SOC single point with band energies, 3 runs (28 atoms, 32 k-points): from 17 s (bands at 36 k-points) to 36 s (bands at 137 k-points) on 16 vCPUs (AMD EPYC), summing to 74 s.", "r²SCAN+SOC single point with band energies, 2 runs (28 atoms, 32 k-points): 92 s (bands at 133 k-points) and 1.9 min (bands at 134 k-points) on 16 vCPUs (Intel Xeon).", "BoltzTraP2, band interpolation and Boltzmann transport, 3 runs (28 atoms, 16 bands): from 22 s to 23 s (both of those: 435 irreducible k-points) on 4 vCPUs (AMD EPYC), summing to 67 s.", "BoltzTraP2, band interpolation and search for valleys (28 atoms, 16 bands, 174 irreducible k-points): 2 s on 4 vCPUs (Intel Xeon).", "Together these used 79 vCPU-minutes."]}}